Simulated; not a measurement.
{"property": "formation energy and charge levels of a defect in a 2D semiconductor or insulator", "host": "monolayer GeSe (puckered)", "formula": "GeSe", "defect": "the atoms of O₂ on a site of Se", "symbol": "O₂_Se", "series": ["Groups on a site of Se, in monolayer GeSe, with what is put in changing", "Monolayers with O₂ on the site of an anion, with the host changing"], "method": "Plane-wave PAW DFT in our DFT code, on a free-standing monolayer that repeats only in its plane, with no symmetry and no vibrations. r²SCAN+rVV10 made 113 rough relaxations in a cell of 48 sites at one k-point, from different sites, remade bonds, random moves and net spins, and from the lowest neutral shapes among 120 relaxations in a learned potential. The search had no starts from the learned potential PET-MAD. In 3,051 other cases its starts gave a neutral form over 0.1 eV (4% of a typical gap) below the other first starts' in 1.0%, and such a form of another defect in 2.4%. That test covered only neutral states. r²SCAN+rVV10 relaxed the lowest few at each charge in the main cell of 100 sites at Γ, and HSE06, which has no dispersion here, relaxed the lowest few of those, and each charge's shape at the next. r²SCAN+rVV10 also tried HSE06's lowest. rev-vdW-DF2 relaxed only r²SCAN+rVV10's lowest, or failing that HSE06's. Each of these three functionals has its own lattice, which is held. Forces were brought under 0.025 eV/Å. The charges from −2 to +2 were tried. The screened hybrid is a single point on HSE06's structure. It is r²SCAN with a share of exact exchange that follows the sheet's calculated screening, from 8% at short range to 100% at long range. Spin–orbit coupling is only in the values that name it, which are single points with any moment along the normal. Each listed charge's lowest state in the main cell was tested by our DFT code's search for lower electronic states. A charged cell is corrected to a lone defect by our own form of the dielectric-slab correction (after Komsa and others, Phys. Rev. X 4, 031044), with r²SCAN+rVV10's static polarisabilities and the far atoms' potentials.", "lab_check_and_known_error": "This kind missed its lab check for levels, sites and ionisation energies, and passed it for the type of doping. The levels were measured by tunnelling in Mo and W dichalcogenides on substrates, while these sheets are free, and are themselves uncertain by 0.1 to 0.35 eV. With spin–orbit shifts added, HSE06's one-electron levels missed 21 measured depths by 0.30 eV on average (14% of the gap, against a mark of 10%), mostly by being shallower, and ordered 87% of clearly different pairs rightly. Its charge transition levels missed 12 by 0.29 eV (15%), the screened hybrid's by 0.27 (14%), and both ordered only 55% rightly. HSE06 had the measured type of doping in 24 of 26 cases, and the site, shape or spin in 10 of 14, some of them measured on thicker crystals, and two hosts' ionisation energies missed by 3% on average. Before doubtful measurements were set aside those were 25 of 29, 10 of 15 and, for three hosts, 6%. No formation energy was checked against a measurement. In r²SCAN+rVV10, and mostly in Mo and W dichalcogenides, a cell about twice as large moved formation energies and levels by 0.02 eV on average (under 1% of the mean energy or gap), though a shallow carrier's can move by 0.2. In that functional VASP repeated 49 formation energies to 0.02 eV on average (0.7% of their mean size), and 99 levels to under 0.01 eV (0.3% of the gap). In 59 cases from across this kind, a search with three times the starts found an HSE06 state that was over 0.1 eV lower (4% of a typical gap) at 10 of 195 charges, by up to 0.85 eV, though at none in a Mo or W dichalcogenide.", "definitions": "A defect counts as named while its guests stay near their sites and no other atom leaves its own by most of a bond. Other defects of the same atoms, such as swaps, weren't searched in full. Charge transition levels are thermodynamic, between the lowest shapes and spins found at each charge, and include the weakly screened energy of charging a sheet in vacuum. Of the band gaps, only the screened hybrid's and G₀W₀'s have that energy too, so a level just beyond another method's edge (a negative depth) can be inside a free sheet's gap. The screened hybrid's depths can be a few tenths of an eV too large, as its gap is mostly wider than G₀W₀'s and lacks spin–orbit coupling. A substrate or a dielectric would narrow the gap, and make donors and acceptors shallower. A carrier spreads over the cell if its mean weight on the outer half of the atoms is over 60% of that on all. A charge that is only such a carrier isn't counted, and a method that doesn't hold a charge has no value for its levels. A defect that is positive at mid-gap acts as a donor, and one that is negative as an acceptor, while a neutral one may still be a deep trap. There two charges are given where a level lies within 0.1 eV, and a neutral defect's spread carrier counts as given up. The screening length is 2π times the in-plane polarisability. One-electron levels are Kohn–Sham eigenvalues above that method's valence band, aligned by the far atoms with no charge correction. They're among the ten bands on either side of the last filled one, less those that spread over the cell. Without spin or spin–orbit coupling each holds two electrons. HSE06's solid reservoirs have r²SCAN+rVV10's cells, which are scaled to its own minimum unless they hold layers, chains or molecules. In a limit that is rich in one of the host's elements, the monolayer sets the other's, and no further compound is considered. A method in which the monolayer is unstable against its elements has no such limits. Heights count from the bent sheet, and nearest atoms are in Å from the defect's middle, with z along the normal. Moments are Hirshfeld's. A small v is a vacancy.", "notes": ["In HSE06 and r²SCAN+rVV10 neutral O₂_Se is metastable, since the same atoms are lower as another defect, which is described at the end. No barrier between them was calculated, and no other neutral value is of that form.", "O₂_Se(+2) bends or strains the whole cell, so its energy depends on the cell's size.", "O₂_Se(+2) fits the model of its charge poorly, so its correction is less sure.", "O₂_Se(-2) bends or strains the whole cell, so its energy depends on the cell's size.", "O₂_Se(-2) fits the model of its charge poorly, so its correction is less sure.", "At the charge +1, HSE06 didn't hold a further hole at the defect.", "At the charge -1 the atoms ended as another defect than HSE06's, or didn't settle, in rev-vdW-DF2, so those values are left out.", "In the screened hybrid the charge +2 is stable over less than 0.15 eV, which is within the method's error."], "host_values": {"lattice_constants_Å": {"HSE06": [3.798, 4.605], "r²SCAN+rVV10": [3.765, 4.633], "rev-vdW-DF2": [3.96, 4.285]}, "bonds_in_HSE06_Å": {"Ge–Se": [2.52, 2.57]}, "band_gap_eV": {"HSE06": 1.91, "r²SCAN+rVV10": 1.61, "rev-vdW-DF2": 1.19, "r²SCAN+rVV10 with spin–orbit coupling": 1.57, "G₀W₀ from r²SCAN, on HSE06's structure": 2.65}, "valence_band_from_the_vacuum_eV": {"HSE06": -5.12, "r²SCAN+rVV10": -4.99, "rev-vdW-DF2": -4.71, "r²SCAN+rVV10 with spin–orbit coupling": -4.97}, "static_screening_length_in_r²SCAN+rVV10_Å": 46.0, "carriers_trapped_by_the_perfect_sheet": {"about": "In the same cells and methods, the sheet with no defect was searched for a pair of holes or of electrons that traps itself, from joined atoms and broken bonds, and in HSE06 for a single carrier, from a few distortions. A positive depth means that they are lower trapped than in the band, and a negative one that the state is metastable. No barrier to trapping was calculated, and none of this was checked against a measurement.", "states": [{"carriers": "an electron", "structure_in_HSE06": "No bond is made or broken. The largest moment is 0.23 μB, on Ge.", "transition": "(0/-1)", "below_the_conduction_band_eV": {"HSE06": -0.34}}, {"carriers": "two electrons", "structure_in_HSE06": "Of the host's atoms, these have drawn together: Ge–Ge from 3.94 to 2.61 Å, Ge–Se from 3.45 to 2.61 Å and Ge–Se from 3.45 to 2.74 Å. Of the host's atoms, these have drawn apart: Ge–Se from 2.57 to 3.12 Å, Ge–Se from 2.57 to 3.16 Å and Ge–Se from 2.57 to 3.47 Å. The sheet bends by 0.3 Å across the cell.", "transition": "(0/-2)", "below_the_conduction_band_eV": {"HSE06": -0.17, "r²SCAN+rVV10": -0.33}}]}, "formation_energy_eV_per_formula_unit": {"HSE06": -0.36, "r²SCAN+rVV10": -0.17, "rev-vdW-DF2": -0.29}}, "formation_energy_when_neutral_eV": {"caution": "Some of these results are doubtful; see the notes after them.", "from O₂ gas and solid Se (P3_121)": {"HSE06": -3.26, "r²SCAN+rVV10": -3.68, "rev-vdW-DF2": -3.22}, "on the two limits": "They are lower bounds, since a guest's own compounds with the host's elements may form first, which can raise them by several eV.", "Ge-rich, with O from O₂ gas": {"HSE06": -3.62, "r²SCAN+rVV10": -3.84, "rev-vdW-DF2": -3.52}, "Se-rich, with O from O₂ gas": {"HSE06": -3.26, "r²SCAN+rVV10": -3.68, "rev-vdW-DF2": -3.22}, "notes_on_the_results": {"caution": ["At the charge 0 the same atoms were 0.1 eV lower as another defect, in r²SCAN+rVV10, which isn't counted."]}}, "charge_with_the_Fermi_level_at_mid_gap": {"HSE06": "0", "r²SCAN+rVV10": "0"}, "charge_transition_levels": [{"transition": "(+2/0)", "caution": "Some of these results are doubtful; see the notes after them.", "from_the_vacuum_eV": {"HSE06": -5.38, "r²SCAN+rVV10": -5.51, "r²SCAN+rVV10 with spin–orbit coupling": -5.5}, "above_the_valence_band_eV": {"HSE06": -0.27, "r²SCAN+rVV10": -0.52, "r²SCAN+rVV10 with spin–orbit coupling": -0.54}, "below_the_conduction_band_eV": {"HSE06": 2.17, "r²SCAN+rVV10": 2.13, "r²SCAN+rVV10 with spin–orbit coupling": 2.1}, "notes_on_the_results": {"caution": ["At the charge 0 the same atoms were 0.1 eV lower as another defect, in r²SCAN+rVV10, which isn't counted. In the screened hybrid the two carriers come together (negative U), as no stable state was found at the charge +1."]}}, {"transition": "(0/-1)", "caution": "Some of these results are doubtful; see the notes after them.", "from_the_vacuum_eV": {"HSE06": -3.47, "r²SCAN+rVV10": -3.62, "r²SCAN+rVV10 with spin–orbit coupling": -3.62}, "above_the_valence_band_eV": {"HSE06": 1.65, "r²SCAN+rVV10": 1.36, "r²SCAN+rVV10 with spin–orbit coupling": 1.34}, "below_the_conduction_band_eV": {"HSE06": 0.26, "r²SCAN+rVV10": 0.24, "r²SCAN+rVV10 with spin–orbit coupling": 0.22}, "notes_on_the_results": {"caution": ["At the charge 0 the same atoms were 0.1 eV lower as another defect, in r²SCAN+rVV10, which isn't counted. In HSE06 the charge -1 is never the lowest (negative U)."]}}, {"transition": "(-1/-2)", "from_the_vacuum_eV": {"HSE06": -3.95, "r²SCAN+rVV10": -3.91, "r²SCAN+rVV10 with spin–orbit coupling": -3.91}, "above_the_valence_band_eV": {"HSE06": 1.17, "r²SCAN+rVV10": 1.07, "r²SCAN+rVV10 with spin–orbit coupling": 1.06}, "below_the_conduction_band_eV": {"HSE06": 0.74, "r²SCAN+rVV10": 0.53, "r²SCAN+rVV10 with spin–orbit coupling": 0.51}, "notes_on_the_results": {"caution": ["In HSE06 the charge -1 is never the lowest (negative U)."]}}, {"transition": "(0/-2)", "caution": "Some of these results are doubtful; see the notes after them.", "from_the_vacuum_eV": {"HSE06": -3.71, "r²SCAN+rVV10": -3.77, "rev-vdW-DF2": -3.74, "r²SCAN+rVV10 with spin–orbit coupling": -3.77}, "above_the_valence_band_eV": {"HSE06": 1.41, "r²SCAN+rVV10": 1.22, "rev-vdW-DF2": 0.97, "r²SCAN+rVV10 with spin–orbit coupling": 1.2}, "below_the_conduction_band_eV": {"HSE06": 0.5, "r²SCAN+rVV10": 0.39, "rev-vdW-DF2": 0.22, "r²SCAN+rVV10 with spin–orbit coupling": 0.37}, "notes_on_the_results": {"caution": ["At the charge 0 the same atoms were 0.1 eV lower as another defect, in r²SCAN+rVV10, which isn't counted."]}}], "agreement_of_the_methods": "HSE06, r²SCAN+rVV10 and rev-vdW-DF2 agree on the sign of the formation energy from the elements, and span 0.46 eV, or 12% of the largest. HSE06, screened hybrid and r²SCAN+rVV10 agree on its charge at mid-gap. From the vacuum, the 3 functionals' (+2/0) levels span 0.13 eV, or 7% of HSE06's gap. From the vacuum, the 3 functionals' (0/-1) levels span 0.16 eV, or 8% of HSE06's gap. From the vacuum, the 3 functionals' (-1/-2) levels span 0.12 eV, or 6% of HSE06's gap. From the vacuum, the 4 functionals' (0/-2) levels span 0.12 eV, or 6% of HSE06's gap.", "states": [{"charge": 2, "method": "HSE06", "net_spin_μB": 0, "structure": "One Ge lies 0.73 Å inwards and 0.81 Å sideways from a site of Ge, with 2 O at 1.75 Å and 2 Se at 2.38 Å. One Ge lies 0.75 Å outwards and 1.33 Å sideways from a site of Ge, with 1 O at 1.80 Å and 2 Se at 2.67 and 2.69 Å. One Se lies 0.33 Å outwards and 1.08 Å sideways from a site of Se, with 3 Ge at 2.40, 2.63 and 2.71 Å. One O lies 1.08 Å inwards and 0.50 Å sideways from a site of Se, with 2 Ge at 1.75 and 1.84 Å. One O lies 0.60 Å outwards and 1.04 Å sideways from a site of Ge, with 2 Ge at 1.74 and 1.80 Å. The sheet bends by 0.5 Å across the cell.", "Bader_charges_e": ["Ge +1.84", "Ge +1.11", "Se -0.61", "O -1.30", "O -1.28"], "one_electron_levels_in_the_gap_eV": {"HSE06": ["1.34: empty, 58% on Se, 42% on Ge"], "r²SCAN+rVV10 with spin–orbit coupling": ["0.83 (×2): empty"]}, "charge_correction_eV": 2.24, "nearest_atoms": ["Ge 2.16 0.18 0.38", "Ge -0.17 1.62 2.10", "Se -3.78 -1.72 1.34", "O 1.04 -1.06 -0.13", "O 1.45 0.89 1.80", "Se -1.21 1.37 -0.35", "Ge 0.76 -1.57 -1.88", "Se 2.39 1.70 -1.43", "Se 4.23 -0.90 0.83", "Ge -3.09 -1.35 -1.17", "Ge -4.87 -3.67 0.44", "Ge -5.18 0.59 1.39", "Se 0.58 4.04 1.18", "Ge 2.49 -3.77 0.84", "Se 2.58 -3.46 -1.68", "Ge -1.12 -3.67 1.04", "Se -1.27 -3.14 -1.40", "Se 4.35 3.80 1.17", "Ge 4.35 -1.62 -1.70", "Se -3.22 3.88 1.44", "Se -7.20 -0.85 1.03", "Ge -3.04 3.07 -0.92", "Se -4.99 1.37 -0.98", "Se -5.09 -2.94 -1.79", "Ge 6.10 1.00 1.06", "Se -3.15 -5.30 0.87", "Ge 0.31 3.21 -1.23"], "next_states_found": [{"higher_by_eV": {"HSE06": 0.19}, "net_spin_μB": 0, "structure": "One Ge lies 0.19 Å outwards and 1.23 Å sideways from a site of Se, with 2 O at 1.84 and 2.04 Å, 1 Se at 2.68 Å and 1 Ge at 2.77 Å. From it, that site's other neighbours are 1 Ge at 3.64 Å. One Se lies 0.38 Å outwards and 1.08 Å sideways from a site of Se, with 3 Ge at 2.40, 2.63 and 2.73 Å. One O lies 1.07 Å inwards and 0.34 Å sideways from a site of Se, with 3 Ge at 1.85, 1.93 and 2.04 Å. One O lies 0.51 Å beyond the sheet's outer plane of atoms, bridging two atoms, with 2 Ge at 1.75 and 1.84 Å. Around a taken site of Se, Ge–Ge has closed from 3.94 to 3.33 Å. A site of Ge is empty. The sheet bends by 0.4 Å across the cell."}]}, {"charge": 0, "method": "HSE06", "net_spin_μB": 0, "structure": "One Ge lies 0.85 Å inwards and 0.89 Å sideways from a site of Ge, with 2 O at 1.74 Å and 2 Se at 2.38 and 2.40 Å. One O lies 1.34 Å inwards and 0.49 Å sideways from a site of Se, with 2 Ge at 1.74 and 1.82 Å. From it, that site's other neighbours are 1 Ge at 3.55 Å. One O lies 0.42 Å beyond the sheet's outer plane of atoms, bridging two atoms, with 2 Ge at 1.74 and 1.82 Å. Those two sites are 2.58 Å apart. Of the host's atoms, these have drawn apart: Ge–Se from 2.57 to 3.29 Å. The sheet bends by 0.4 Å across the cell.", "Bader_charges_e": ["Ge +1.83", "O -1.31", "O -1.27"], "one_electron_levels_in_the_gap_eV": {"HSE06": [], "r²SCAN+rVV10 with spin–orbit coupling": []}, "nearest_atoms": ["Ge 0.59 0.17 0.14", "O -0.44 -1.08 -0.50", "O -0.36 0.76 1.48", "Ge -2.09 1.34 1.51", "Ge -0.70 -1.78 -2.17", "Se 0.97 1.79 -1.56", "Se 2.67 -0.85 0.75", "Se 1.19 -3.54 -1.75", "Se -2.73 -3.24 -1.50", "Se -0.87 4.01 1.09", "Ge 1.03 -3.77 0.77", "Ge -2.62 -3.64 0.97", "Se 2.90 3.81 1.08", "Se -2.62 1.61 -1.01", "Ge 2.91 -1.65 -1.74", "Se -4.45 -0.90 1.08", "Ge 4.69 0.98 1.02"], "next_states_found": [{"higher_by_eV": {"HSE06": 0.18}, "net_spin_μB": 0, "structure": "One Ge lies 0.44 Å outwards and 1.22 Å sideways from a site of Se, with 2 O at 1.86 and 2.07 Å, 1 Se at 2.70 Å and 1 Ge at 2.78 Å. From it, that site's other neighbours are 1 Ge at 3.69 Å. One O lies 0.87 Å inwards and 0.40 Å sideways from a site of Se, with 3 Ge at 1.85, 1.94 and 2.07 Å. One O lies 0.65 Å beyond the sheet's outer plane of atoms, bridging two atoms, with 2 Ge at 1.74 and 1.86 Å. Around a taken site of Se, Ge–Ge has closed from 3.94 to 3.28 Å. A site of Ge is empty, and around it Se–Se is 3.84 Å, against 3.79 Å in the perfect sheet. Those two sites are 2.57 Å apart. The sheet bends by 0.4 Å across the cell."}]}, {"charge": -1, "method": "HSE06", "net_spin_μB": 1, "structure": "One Ge lies 0.25 Å inwards and 1.22 Å sideways from a site of Ge, with 2 O at 1.79 Å and 1 Se at 2.57 Å. From it, that site's other neighbours are 1 Se at 2.98 Å. One O lies 0.97 Å inwards and 0.54 Å sideways from a site of Se, with 2 Ge at 1.79 and 1.81 Å. From it, that site's other neighbours are 1 Ge at 3.68 Å. One O lies 0.65 Å beyond the sheet's outer plane of atoms, bridging two atoms, with 2 Ge at 1.79 Å. Those two sites are 2.58 Å apart. The sheet bends by 0.3 Å across the cell.", "largest_moments_μB": ["Ge 0.32", "Se 0.18", "Se 0.14", "O 0.08"], "Bader_charges_e": ["Ge +1.49", "O -1.32", "O -1.28"], "one_electron_levels_in_the_gap_eV": {"HSE06": ["0.21: up, filled, 50% on Se, 42% on Ge, 8% on O", "1.20: down, empty, 48% on Ge, 41% on Se, 10% on O"], "r²SCAN+rVV10 with spin–orbit coupling": ["0.26: filled", "0.87: empty"]}, "charge_correction_eV": 0.59, "nearest_atoms": ["Ge 0.35 -0.05 1.08", "O -0.48 -1.34 0.16", "O -1.04 0.53 2.05", "Ge -2.71 1.11 1.76", "Ge -0.61 -1.64 -1.62", "Se 0.97 1.49 -0.89", "Se 3.07 -1.29 1.17", "Ge 1.15 -3.79 0.96", "Se 1.29 -3.46 -1.53", "Se -2.64 -3.28 -1.37", "Ge -2.56 -3.75 1.09", "Se 2.99 3.74 1.39", "Se -2.65 1.53 -0.80", "Se -0.80 3.95 1.36", "Ge 2.95 3.08 -1.02", "Ge 4.82 0.55 1.41", "Se -4.43 -1.02 1.25", "Ge 3.09 -1.61 -1.32", "Ge -0.83 3.26 -1.08"], "next_states_found": [{"higher_by_eV": {"HSE06": 0.13}, "net_spin_μB": 1, "structure": "One Ge lies 0.68 Å inwards and 1.02 Å sideways from a site of Se, with 2 O at 1.77 Å, 1 Se at 2.50 Å and 1 Ge at 2.58 Å. From it, that site's other neighbours are 2 Ge at 3.03 and 3.35 Å. One O lies 0.90 Å inwards and 1.07 Å sideways from a site of Ge, with 2 Ge at 1.77 and 1.84 Å. From it, that site's other neighbours are 2 Se at 3.38 and 3.52 Å. One O lies 0.51 Å outwards and 0.82 Å sideways from a site of Se, with 2 Ge at 1.78 and 1.80 Å. Those two sites are 2.53 Å apart. Of the host's atoms, these have drawn together: Ge–Se from 3.45 to 2.66 Å. Of the host's atoms, these have drawn apart: Ge–Se from 2.57 to 3.19 Å. The sheet bends by 0.5 Å across the cell."}, {"higher_by_eV": {"HSE06": 0.18}, "net_spin_μB": 1, "structure": "One Ge lies 0.48 Å inwards and 1.00 Å sideways from a site of Se, with 2 O at 1.77 Å, 1 Se at 2.50 Å and 1 Ge at 2.59 Å. From it, that site's other neighbours are 2 Ge at 3.06 and 3.33 Å. One O lies 1.07 Å inwards and 1.07 Å sideways from a site of Ge, with 2 Ge at 1.77 and 1.83 Å. From it, that site's other neighbours are 2 Se at 3.36 and 3.46 Å. One O lies 0.64 Å outwards and 0.87 Å sideways from a site of Se, with 2 Ge at 1.78 and 1.80 Å. Those two sites are 2.53 Å apart. Of the host's atoms, these have drawn together: Ge–Se from 3.45 to 2.63 Å and Ge–Se from 3.45 to 2.73 Å. Of the host's atoms, these have drawn apart: Ge–Se from 2.57 to 3.13 Å and Ge–Se from 2.57 to 3.36 Å. The sheet bends by 0.5 Å across the cell."}]}, {"charge": -2, "method": "HSE06", "net_spin_μB": 0, "structure": "One Ge lies 0.51 Å inwards and 0.95 Å sideways from a site of Se, with 2 O at 1.77 and 1.79 Å, 1 Se at 2.52 Å and 1 Ge at 2.60 Å. From it, that site's other neighbours are 2 Ge at 3.06 and 3.33 Å. One O lies 1.05 Å inwards and 1.08 Å sideways from a site of Ge, with 2 Ge at 1.77 and 1.83 Å. From it, that site's other neighbours are 2 Se at 3.36 and 3.49 Å. One O lies 0.63 Å outwards and 0.91 Å sideways from a site of Se, with 2 Ge at 1.79 Å. Those two sites are 2.53 Å apart. Of the host's atoms, these have drawn together: Ge–Se from 3.45 to 2.68 Å. Of the host's atoms, these have drawn apart: Ge–Se from 2.57 to 3.09 Å and Ge–Se from 2.57 to 3.23 Å. The sheet bends by 0.5 Å across the cell.", "Bader_charges_e": ["Ge +1.34", "O -1.29", "O -1.31"], "one_electron_levels_in_the_gap_eV": {"HSE06": [], "r²SCAN+rVV10 with spin–orbit coupling": []}, "charge_correction_eV": 2.27, "nearest_atoms": ["Ge -0.03 -0.66 0.92", "O 0.80 0.50 -0.13", "O -0.83 0.46 2.05", "Ge -1.90 1.90 1.92", "Ge 1.71 1.84 0.71", "Se -1.82 -1.79 -0.46", "Ge 1.69 -2.50 1.58", "Se 2.02 2.85 -1.60", "Se 2.05 -2.53 -0.89", "Ge -2.01 -2.80 1.86", "Se -4.02 0.36 1.66", "Se 3.82 0.25 1.07", "Se -1.80 2.44 -0.70", "Ge 3.78 -0.68 -1.25", "Se -0.06 -4.40 1.55", "Ge -3.77 -0.17 -0.76"]}], "lowest_neutral_shapes_of_the_search": [{"method": "r²SCAN+rVV10, roughly, in the small cell", "above_the_lowest_eV": 0.0, "net_spin_μB": 0, "structure": "One Ge lies 0.75 Å inwards and 0.99 Å sideways from a site of Ge, with 2 O at 1.75 Å and 2 Se at 2.40 and 2.42 Å. One O lies 1.19 Å inwards and 0.50 Å sideways from a site of Se, with 2 Ge at 1.75 and 1.83 Å. From it, that site's other neighbours are 1 Ge at 3.50 Å. One O lies 0.47 Å beyond the sheet's outer plane of atoms, bridging two atoms, with 2 Ge at 1.75 and 1.83 Å. Those two sites are 2.57 Å apart. Of the host's atoms, these have drawn apart: Ge–Se from 2.56 to 3.05 Å. The sheet bends by 0.2 Å across the cell."}, {"method": "r²SCAN+rVV10, roughly, in the small cell", "above_the_lowest_eV": 0.17, "net_spin_μB": 0, "structure": "One Ge lies 0.30 Å outwards and 1.23 Å sideways from a site of Ge, with 2 O at 1.87 and 2.07 Å, 1 Se at 2.73 Å and 1 Ge at 2.78 Å. From it, that site's other neighbours are 1 Se at 3.37 Å. One O lies 0.81 Å inwards and 0.34 Å sideways from a site of Se, with 3 Ge at 1.85, 1.95 and 2.07 Å. One O lies 0.64 Å beyond the sheet's outer plane of atoms, bridging two atoms, with 2 Ge at 1.74 and 1.87 Å. Around a taken site of Se, Ge–Ge has closed from 3.95 to 3.26 Å. Those two sites are 2.56 Å apart. The sheet bends by 0.2 Å across the cell."}, {"method": "r²SCAN+rVV10, roughly, in the small cell", "above_the_lowest_eV": 0.44, "net_spin_μB": 0, "structure": "One Ge lies 1.24 Å inwards and 0.52 Å sideways from a site of Ge, with 1 O at 1.89 Å and 2 Se at 2.49 and 2.68 Å. One O lies 2.49 Å inwards and 0.89 Å sideways from a site of Se, with 2 Ge at 1.74 and 1.89 Å. From it, that site's other neighbours are 1 Ge at 3.53 Å. One O lies 0.22 Å inwards and 0.60 Å sideways from a site of Se, with 2 Ge at 1.77 and 1.88 Å. Around a taken site of Se, Ge–Ge has closed from 3.95 to 3.24 Å. Those two sites are 2.57 Å apart. The sheet bends by 0.2 Å across the cell."}, {"method": "r²SCAN+rVV10, roughly, in the small cell", "above_the_lowest_eV": 0.51, "net_spin_μB": 0, "structure": "One Ge lies 0.26 Å inwards and 0.89 Å sideways from a site of Se, with 1 O at 1.85 Å, 1 Se at 2.42 Å and 1 Ge at 2.74 Å. From it, that site's other neighbours are 2 Ge at 3.57 and 3.76 Å. One Se lies 1.27 Å outwards and 0.84 Å sideways from a site of Se, with 3 Ge at 2.42, 2.57 and 2.60 Å. One O lies 0.62 Å beyond the sheet's outer plane of atoms, bridging two atoms, with 2 Ge at 1.76 and 1.85 Å. One O lies 0.45 Å inwards and 0.46 Å sideways from a site of Se, with 2 Ge at 1.76 and 1.85 Å. A site of Ge is empty. Around a taken site of Se, Ge–Ge has closed from 3.95 to 3.28 Å. The sheet bends by 0.4 Å across the cell."}], "the_same_neutral_atoms_as_another_defect": {"lower_by_eV": {"HSE06": 0.04, "r²SCAN+rVV10": 0.11}, "method": "HSE06", "net_spin_μB": 0, "structure": "One Ge lies 0.97 Å outwards and 1.19 Å sideways from a site of Se, with 2 O at 1.82 and 1.99 Å and 1 Se at 2.72 Å. From it, that site's other neighbours are 2 Ge at 3.21 and 3.58 Å. One O lies 0.83 Å beyond the sheet's outer plane of atoms, bridging two atoms, with 2 Ge at 1.74 and 1.82 Å. One O lies 0.53 Å inwards and 0.15 Å sideways from a site of Se, with 3 Ge at 1.90 and 1.99 (×2) Å. A site of Ge is empty, and around it Se–Se is 3.96 Å, against 3.79 Å in the perfect sheet. Around a taken site of Se, Ge–Ge has closed from 3.94 to 3.29 Å. Those two sites are 2.58 Å apart. The sheet bends by 0.2 Å across the cell."}, "run_times": ["r²SCAN+rVV10 single point in our DFT code (48 atoms): 20 s on 4 vCPUs (AMD EPYC).", "r²SCAN+rVV10 rough relaxations of the search, up to eight in turn, in our DFT code, 18 runs (49 atoms): 217 to 1,938 s each on 4 vCPUs (AMD EPYC 9755).", "relaxations with a learned potential, and not DFT (49 atoms): 5 s on one shared H100.", "r²SCAN+rVV10 single point in our DFT code, 6 runs (100 to 101 atoms): 56 to 269 s each on 16 vCPUs (AMD EPYC, AMD EPYC 9755, Intel Xeon).", "r²SCAN+rVV10 relaxation in our DFT code, 16 runs (101 atoms): 238 to 866 s each on 16 vCPUs (AMD EPYC 9755, Intel Xeon 6975P-C).", "HSE06 single point in our DFT code (100 atoms): 16 s on one H200.", "HSE06 relaxation in our DFT code, 17 runs (101 atoms): 17 to 66 s each on one H100.", "r²SCAN+rVV10 search for a lower electronic state in our DFT code, 5 runs (101 atoms): 293 to 383 s each on 16 vCPUs (AMD EPYC 9755, Intel Xeon 6975P-C).", "HSE06 search for a lower electronic state in our DFT code, 5 runs (101 atoms): 50 to 64 s each on one H100.", "screened hybrid single point in our DFT code (100 atoms): 41 s on one H200.", "screened hybrid single point with a search for a lower electronic state in our DFT code, 4 runs (101 atoms): 66 to 134 s each on one H100.", "rev-vdW-DF2 single point in our DFT code (100 atoms): 39 s on 16 vCPUs (AMD EPYC).", "rev-vdW-DF2 relaxation with a search for a lower electronic state in our DFT code, 4 runs (101 atoms): 210 to 1,000 s each on 16 vCPUs (AMD EPYC 9755, Intel Xeon 6975P-C).", "r²SCAN+rVV10 spin–orbit single point in our DFT code (100 atoms): 13 s on one H200.", "r²SCAN+rVV10 spin–orbit single point with a search for a lower electronic state in our DFT code, 4 runs (101 atoms): 16 to 41 s each on one H100."]}